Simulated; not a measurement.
{"fragment": "H2", "formula": "H2", "covered_by": "H*, 24 in the cell, or 15.2 a nm²", "face": "MnP-type RhSi(011)", "about": "Part of a network of reactions for the thermal atomic layer deposition of RhSi on itself. The slab was cut from the crystal at rev-vdW-DF2's lattice (a = 5.570, b = 3.107, c = 6.393 Å), and is 7.0 Å thick, with its lowest 50% of atoms held and Si outermost. In rev-vdW-DF2 it had the lowest surface energy of 38 endings of 9 low-index faces that aren't polar, each in its smallest cell, at chemical potentials midway between those of the film's equilibria with its two neighbouring solids. In rev-vdW-DF2's tests of this slab with Cl, CO and an adatom, a finer k-mesh than the energies' moved an energy of adsorption by up to 0.02 eV (1.2%), and more held layers by 0.05 eV (3.8%), where the percentages are of those energies' mean size. The film is taken to be this form of the crystal, though it may grow in another, or be amorphous.", "method": "Plane-wave PAW DFT in our DFT code. rev-vdW-DF2 made the structures and vibrations, from starts that learned potentials proposed, and r²SCAN+rVV10, optB88-vdW and RPBE are single points on those structures. optB88-vdW is close kin to rev-vdW-DF2, so their agreement shows little. RPBE has no dispersion, so it binds large fragments too weakly, to the slab and to each other. A star marks what is adsorbed. Energies are electronic, with no zero-point energy unless they say so. PET-MAD ran with D3 dispersion. The slab is Rh48Si48, with its lowest 48 atoms held, in a cell of 1.58 nm² by 25 Å, with a dipole correction. Its k-mesh is 2×2 shifted for structures and 2×2 shifted for energies, which are extrapolated from a Gaussian smearing of 0.2 eV. Each energy had a search for lower electronic states. rev-vdW-DF2's also tested for a magnet, and the other methods have spin only where it found one. In a bond or a structure the slab's atoms are marked (s) and the layer's (l), and z is from the slab's highest atom under the layer alone. Atoms count as bonded within 1.22 times the sum of their covalent radii plus 0.1 Å, and hollows of different stacking aren't told apart. Wavenumbers are with the slab held still, so by the reduced mass the stretch of a bond to one of its atoms is too low, by up to about half where that atom is much the lighter. The layer is held still too, so the stretch of a heavy atom's bond to one of its light atoms can be several times too low. The layer's copies are spectators, and whatever the equation names is added to them. Every structure has that same count, which stay whole on the slab but are arranged anew, and its energy is taken against the layer alone, as its own search arranged it, which needn't be the lowest way. What is added can squeeze the spectators into the rest of a small cell, which can cost more than on a wide face at this coverage. Only a metal atom that is added, bare or in a complex, may bond to spectators, and not if one of its ligands is their like. Any other bond to one counts as another species, and so as another step. Whether such a layer would form, or last at a process's temperature, isn't tested here.", "the_layer_alone_in_rev-vdW-DF2": {"copies_by_their_bonds": {"H to 1 Rh": 16, "H to 1 Si": 8}}, "known_errors": ["Against 9 binding energies of H, O and small molecules on Ru, Rh and Ir, derived from measurements, the mean absolute error was 0.33 eV (29% of the mean size) in rev-vdW-DF2, 0.49 (43%) in r²SCAN+rVV10, 0.33 (29%) in optB88-vdW and 0.29 (25%) in RPBE. In rev-vdW-DF2, all of them were too strong. RPBE's error is mostly that of NH₃ and two alkanes, which it binds too weakly or not at all. In rev-vdW-DF2, 7 differences between them of over 0.2 eV (0.61 on average) were 25% off, and 100% had the right sign. So rev-vdW-DF2 missed our pass mark (0.2 eV and 25%, with differences under 50% off and 85% right in sign). Trends between faces are barely tested. No measured case had a halogen, a precursor or a large ligand, or was on Mo or a compound.", "That check is of clean faces. Among spectators only two values were checked, water's binding among O on Ru and CO's barrier to burning among O on Rh (with 0.44 of a layer, against the measured 0.5), and the mean absolute error was 0.18 eV (20% of the mean size) in rev-vdW-DF2, 0.33 (37%) in r²SCAN+rVV10, 0.18 (21%) in optB88-vdW and 0.27 (30%) in RPBE. These are too few for a pass.", "A lower arrangement may exist. A fragment that is no step's reactant has seldom had such a start.", "Of 161 random states and tops on covered faces, a search twice as long from another seed found one lower by over 0.1 eV for 29 (18%), by 1.12 eV at most, and only a higher one for 25. It found one for 1 of the 2 that had none.", "In 14 random cases with no spin in the narrower cells, VASP's r²SCAN+rVV10 gave the saddles' heights over their two ends within 0.008 eV of this program's on average (1.0% of their mean size), and 0.04 eV at worst."], "search": "The learned potential PET-MAD relaxed 56 starts, and then 32 changes to the lowest. The starts brought the free molecule down onto the layer or into a hole in it, or took its poses from the clean face, so a lower form may lie behind a barrier. Some were set aside, as it left the surface (3 starts). Another learned potential relaxed the lowest again. DFT relaxed 5 of the proposed structures.", "reaction": "H2(g) → H2*", "its_energy_eV": {"covered": {"rev-vdW-DF2": -0.06, "r²SCAN+rVV10": -0.05, "optB88-vdW": -0.08, "RPBE": 0.02, "range": "0.10 eV, of values near zero (0.03 eV without RPBE)", "signs": "too near zero to tell"}, "clean": {"rev-vdW-DF2": -0.05, "r²SCAN+rVV10": -0.05, "optB88-vdW": -0.07, "RPBE": 0.01}}, "rise_from_the_clean_face_eV": {"rev-vdW-DF2": -0.01, "r²SCAN+rVV10": 0.0, "optB88-vdW": 0.0, "RPBE": 0.01, "range": "0.02 eV, of values near zero (0.01 eV without RPBE)", "signs": "too near zero to tell"}, "in_rev-vdW-DF2": {"bonded": "it lies clear of the slab", "bonded_on_the_clean_face": "no bond to the slab", "bonds_to_the_slab_Å": "none, and the nearest contact is 3.73 Å", "own_bonds_Å": {"H1–H2": 0.75}, "bader_charge_e": -0.01, "bader_charges_e": {"H1": -0.0, "H2": -0.0}, "work_function_eV": {"the_layer_alone": 5.16, "with_it": 5.14}, "wavenumbers_cm-1": "87 98 108 116 171 4273", "to_the_nearest_spectators_Å": ["H1–H(l) 2.60", "H1–H(l) 2.74", "H1–H(l) 2.93"], "structure_Å": "H1 0.00 0.00 2.59; H2 -0.20 -0.24 3.27; H(l) 1.48 0.88 0.65; H(l) -0.23 -1.79 0.53; H(l) -2.37 1.31 1.48"}, "run_times": ["a search for a fragment's layers with the learned potential PET-MAD (134 atoms): 4,256 s on 16 vCPUs (AMD EPYC).", "anneals by molecular dynamics, and relaxations with a learned potential, and not DFT (120 atoms): 114 s on one shared H100.", "relaxations with a learned potential, and not DFT, 2 runs (120 to 122 atoms): 1 s each on one shared H100.", "rev-vdW-DF2 relaxation of a slab in our DFT code, 9 runs (120 to 122 atoms): 76 to 776 s each on 16 vCPUs (AMD EPYC, Intel Xeon).", "rev-vdW-DF2 single point on a slab in our DFT code, with a search for lower electronic states, 4 runs (120 to 122 atoms): 27 to 575 s each on 16 vCPUs (AMD EPYC, Intel Xeon).", "a search for a fragment's poses with the learned potential PET-MAD (98 atoms): 205 s on 16 vCPUs (AMD EPYC).", "a search for a fragment's poses among spectators with the learned potential PET-MAD (122 atoms): 336 s on 16 vCPUs (Intel Xeon).", "r²SCAN+rVV10 single point on a slab in our DFT code, with a search for lower electronic states, 2 runs (120 to 122 atoms): 201 to 270 s each on 16 vCPUs (Intel Xeon).", "optB88-vdW single point on a slab in our DFT code, with a search for lower electronic states, 2 runs (120 to 122 atoms): 39 to 45 s each on 16 vCPUs (AMD EPYC).", "RPBE single point on a slab in our DFT code, with a search for lower electronic states, 2 runs (120 to 122 atoms): 40 to 65 s each on 16 vCPUs (Intel Xeon).", "rev-vdW-DF2 force constants of an adsorbate by finite differences in our DFT code (122 atoms): 206 s on 16 vCPUs (AMD EPYC)."]}